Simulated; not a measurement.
{"step": "Ru(cyclo[CH2CHCHCHCHCH])(PhEt)* → Ru(PhEt)* + cyclo[CH2CHCHCHCHCH]*", "abbreviations": {"PhEt": "ethylbenzene, C8H10"}, "face": "Ru(0001)", "about": "Part of a network of reactions for the thermal atomic layer deposition of Ru on itself. The slab was cut from the crystal at rev-vdW-DF2's lattice (a = 2.711, c = 4.276 Å), and is 6.4 Å thick, with its lowest 50% of atoms held. In rev-vdW-DF2's tests of this slab with Cl, CO and an adatom, a finer k-mesh than the energies' moved an energy of adsorption by up to 0.01 eV (0.5%), a wider cell (where the site was the same) by 0.01 eV (0.6%), and more held layers by 0.07 eV (3.3%), where the percentages are of those energies' mean size.", "method": "Plane-wave PAW DFT in our DFT code. rev-vdW-DF2 made the structures and vibrations, from starts that learned potentials proposed, and r²SCAN+rVV10, optB88-vdW and RPBE are single points on those structures. optB88-vdW is close kin to rev-vdW-DF2, so their agreement shows little, and RPBE has no dispersion, so it binds large fragments too weakly. A star marks what is adsorbed. Each fragment is alone in its cell on a clean face, where a film that grows is crowded and rough. Energies are electronic, with no zero-point energy unless they say so. The slab is Ru100, with its lowest 50 atoms held, in a cell of 1.59 nm² by 25 Å, with a dipole correction. Its k-mesh is 2×2 shifted for structures and 3×3 shifted for energies, which are extrapolated from a Gaussian smearing of 0.2 eV. Each energy had a search for lower electronic states. rev-vdW-DF2's also tested for a magnet, and the other methods have spin only where it found one. Wavenumbers are with the slab held still, so by the reduced mass the stretch of a bond to one of its atoms is too low, by up to about half where that atom is much the lighter. Reactants and products are each at their lowest found, and apart, from runs that aren't among those timed here. Atoms count as bonded within 1.22 times the sum of their covalent radii plus 0.1 Å, and hollows of different stacking aren't told apart.", "search": "The learned potential PET-MAD began 64 scans, and refined the lowest. Another learned potential climbed from 32 copies of the lowest tops. A second search began from a low pose of Ru(cyclo[CH2CHCHCHCHCH])(PhEt)* that DFT had relaxed. DFT tried 3 of the lowest paths, and a lower one may exist. Moves between sites and conformers are taken to be faster than the step. One calculator jumped between all these structures, which is the likely cause of any warning on its trajectory's energy.", "known_errors": ["Against 15 barriers of small molecules on Ru, Rh, Ir and NiAl, derived from measurements (three are those of functionals that match molecular beams, one of them RPBE), the mean absolute error was 0.41 eV (46% of the mean size) in rev-vdW-DF2, 0.50 (55%) in r²SCAN+rVV10, 0.35 (39%) in optB88-vdW and 0.16 (18%) in RPBE. On average rev-vdW-DF2 put the 7 from the gas 0.56 eV (77%) too low, the 5 splittings on the surface 0.29 eV (31%) too low and the 3 recombinations 0.28 eV (22%) too high. In rev-vdW-DF2, 29 differences between them of over 0.2 eV (0.87 on average) were 58% off, and 86% had the right sign. So rev-vdW-DF2 missed our pass mark (0.2 eV and 25%, with differences under 50% off and 85% right in sign). RPBE met it. Trends between faces are barely tested. No measured case had a halogen, a precursor or a large ligand, or was on Mo or a silicide.", "In all 26 whole reactions that were checked against tabulated enthalpies (of metal halides, carbonyls and RuO₄), all four methods put the way from the gaseous precursor to the film too far uphill, by a mean 1.6 to 1.9 eV a molecule (47% to 57% of the mean size). Their spread doesn't show this error, and how it's shared among the steps is unknown.", "A random 162 steps were searched again on PET-MAD alone, about three times as hard and from another seed. In rev-vdW-DF2 its top was over 0.1 eV lower (about 14% of a typical barrier) in 24, and that much higher in 11. Only 10 of the lower ones were converged saddles that lead to the products, and those were at most 0.5 eV lower.", "As a test of the program alone, VASP made r²SCAN+rVV10 single points on the same structures for 1099 steps of smaller fragments without spin. Its barriers differed from our DFT code's by a mean 0.004 eV (0.6% of their mean size), and by at most 0.03."], "outcome": "On the lowest proposed path DFT couldn't converge this step's saddle, so the barrier is only an estimate, which may be too high or too low. The top is no stationary point: DFT relaxed it with its reacting coordinates held where PET-MAD's path was highest, and with springs on any other bond within the adsorbate that was about to part. Its distances from the slab were held too, as a first relaxation slid away from that point or was otherwise unsound. ", "reaction_energy_eV": {"r²SCAN+rVV10": -0.74, "optB88-vdW": -1.02, "RPBE": -1.64, "signs": "agree"}, "in_rev-vdW-DF2": {"apart": {"Ru(cyclo[CH2CHCHCHCHCH])(PhEt)*": "Ru to 4 Ru; H to 1 Ru (×2); C to 1 Ru (×7); C to 2 Ru", "Ru(PhEt)*": "Ru to 3 Ru", "cyclo[CH2CHCHCHCHCH]*": "C to 1 Ru (×5)"}, "at_the_top": {"bonds_to_the_slab_Å": {"Ru1–Ru(s)": [2.34, 2.35, 2.58, 3.11], "C10–Ru(s)": [2.43], "C12–Ru(s)": [2.34], "C20–Ru(s)": [2.16], "C22–Ru(s)": [2.32], "C24–Ru(s)": [2.15], "C29–Ru(s)": [2.16], "C31–Ru(s)": [2.36]}, "own_bonds_Å": {"C2–C6": 1.54, "C6–C9": 1.5, "C9–C10": 1.42, "C10–C12": 1.45, "C12–C14": 1.42, "Ru1–C16": 2.35, "C14–C16": 1.41, "Ru1–C18": 2.16, "C9–C18": 1.44, "C16–C18": 1.45, "C20–C22": 1.46, "C22–C24": 1.44, "C24–C26": 1.51, "C26–C29": 1.52, "C20–C31": 1.46, "C29–C31": 1.44}, "bader_charge_e": -0.58, "bader_charges_e": {"Ru1": 0.17, "C2": 0.03, "C6": 0.05, "C9": -0.04, "C10": -0.14, "C12": -0.11, "C14": -0.02, "C16": -0.1, "C18": -0.13, "C20": -0.12, "C22": -0.12, "C24": -0.12, "C26": 0.06, "C29": -0.11, "C31": -0.14}, "work_function_eV": {"clean": 5.29, "with_it": 3.97}, "d_band_centre_of_the_bonded_atoms_when_clean_eV": -1.46, "largest_move_of_a_slab_atom_Å": 0.22}}, "notes": ["Whatever has over nine atoms other than H is in a wider cell than the rest. Each energy is taken against its own cell's clean slab.", "Another path has a saddle in rev-vdW-DF2, at +0.64 eV from this top."], "doubts": ["Some of these results are doubtful; see the notes after them."], "notes_on_the_results": {"doubts": ["Ru(cyclo[CH2CHCHCHCHCH])(PhEt)* has a ring that lies on the slab, and holds its Ru by only one carbon, so it's well on the way to splitting."]}, "run_times": ["a search for a fragment's poses with the learned potential PET-MAD (132 atoms): 604 s on 16 vCPUs (AMD EPYC).", "a search for a step's saddles with the learned potential PET-MAD, 4 runs (132 atoms): 4,348 to 5,330 s each on 16 vCPUs (AMD EPYC).", "rev-vdW-DF2 search for a saddle and its ends in our DFT code, with the learned potential PET-MAD choosing the steps, 3 runs (132 atoms): 1,566 to 7,145 s each on 16 vCPUs (AMD EPYC).", "rev-vdW-DF2 relaxation of a slab in our DFT code (100 atoms): 82 s on 16 vCPUs (AMD EPYC).", "rev-vdW-DF2 single point on a slab in our DFT code, with a search for lower electronic states, 3 runs (100 to 132 atoms): 47 to 1,284 s each on 16 vCPUs (AMD EPYC, Intel Xeon).", "r²SCAN+rVV10 single point on a slab in our DFT code, with a search for lower electronic states, 2 runs (100 to 132 atoms): 266 to 517 s each on 16 vCPUs (AMD EPYC, Intel Xeon).", "optB88-vdW single point on a slab in our DFT code, with a search for lower electronic states, 2 runs (100 to 132 atoms): 78 to 235 s each on 16 vCPUs (AMD EPYC, Intel Xeon).", "RPBE single point on a slab in our DFT code, with a search for lower electronic states, 2 runs (100 to 132 atoms): 54 to 168 s each on 16 vCPUs (AMD EPYC, Intel Xeon).", "searches for saddles and their ends with a learned potential, and not DFT (132 atoms): 37 s on one shared H100.", "rev-vdW-DF2 relaxation of a held top in our DFT code, with the learned potential PET-MAD choosing the steps (132 atoms): 343 s on 16 vCPUs (Intel Xeon).", "rev-vdW-DF2 force constants of an adsorbate by finite differences in our DFT code, 6 runs (132 atoms): 1,084 to 3,319 s each on 16 vCPUs (AMD EPYC, Intel Xeon)."]}